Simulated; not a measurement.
{"formula": "CsCuO", "space_group": "Cmcm", "property": "large polarons", "method": {"name": "r²SCAN+rVV10, by Fröhlich's model and Feynman's solution of it, from the band masses, the Born charges and the vibrations at Γ, with the response to a field in r²SCAN", "program": "dft", "known_error": "In our tests on six simple semiconductors and halides, the electrons' coupling lay within 20% of the value that follows from measurements in five (listed by Devreese, arXiv:cond-mat/0004497) and was half of it in CuCl (whose measured phonon we took from memory), and holes, edges of d or f bands and compounds of Pb, Bi or Po weren't tested."}, "notes": ["Masses are in electron masses, at the polar phonons' energy from each band edge, and α is the Fröhlich coupling. The model leaves out short-range forces, which can trap a carrier whatever its α.", "Here k is in the reciprocal vectors of the cell that is given.", "The remaining notes are on the crystal's structure and ground state.", "r²SCAN+rVV10 puts Cu's and Ag's filled d levels too high, so such a compound's gap is typically 0.8 to 1.5 eV too narrow, and can close."], "caution": "Some of these results are doubtful; see the notes after them.", "structure": {"cell": {"a": 5.958, "b": 10.303, "c": 4.925}, "sites": [["Cs", "4c", 0, 0.317, 0.25], ["Cu", "4a", 0, 0, 0], ["O", "4c", 0, 0.8709, 0.25]], "relaxed_in": "r²SCAN+rVV10", "starting_structure": "a measured one from the Crystallography Open Database"}, "values": {"electron_frohlich_coupling": 3.38, "electron_polaron_binding_meV": 59, "electron_polaron_mass_m_e": 1.4, "hole_frohlich_coupling": 4.78, "hole_polaron_binding_meV": 90, "hole_polaron_mass_m_e": null, "mean_longitudinal_polar_phonon_meV": 16}, "ground_state": {"method": "r²SCAN+rVV10", "program": "dft", "energy_above_hull_meV_per_atom": 0, "magnetic_order": "none"}, "notes_on_the_results": {"notes": ["ε∞ is 3.96 and ε₀ is 8.94, and 1/ε∞ − 1/ε₀, as a mean over directions, is 0.138. The longitudinal polar modes that screen most lie between 7 and 72 meV. One mean stands for them only roughly.", "Electrons, at a point near k = (0.01, 0.21, 0): the conductivity mass is 0.52, and α uses ⟨√m⟩² = 0.62. Summed over the polar modes, α is 3.38, and with a mean phonon of 17 meV the length √(ħ/2mω) is 19.1 Å. The polaron is bound by 59.3 meV, and its mass is 1.4. With the band's anisotropy, the coupling is taken to add to the polaron's mass as α = 4.13 would in a round band. By direction and band, the masses run from about 0.30 to 2.6 or more, so one mass stands for them only roughly. Another valley at a point near k = (0.25, 0.13, 0), 0.06 eV further from the gap, is left out.", "Holes, at Γ: the conductivity mass is 0.72, and α uses ⟨√m⟩² = 1.3. Summed over the polar modes, α is 4.78, and with a mean phonon of 17 meV the length √(ħ/2mω) is 12.9 Å. The polaron is bound by 89.7 meV, and its mass is 25. With the band's anisotropy, the coupling is taken to add to the polaron's mass as α = 8.12 would in a round band. By direction and band, the masses run from about 0.26 to 5.9 or more, so one mass stands for them only roughly. The polaron's mass counts as no value, since at so strong a coupling it rises steeply with any error in α, and the carrier may trap itself.", "With so narrow a calculated gap, ε∞ and a light band's mass can be far off, and the polarons' values with them."]}, "run_times": {"this_property": ["r²SCAN+rVV10 finite-difference Γ-point phonons with their ground state, 2 runs (6 atoms): 18 s (160 k-points) and 52 s (600 k-points) on 16 vCPUs (AMD EPYC).", "r²SCAN DFPT permittivity and Born charges with their ground state (6 atoms, 160 k-points, further k-points of its own for the field's response): 12 s on 16 vCPUs (AMD EPYC).", "r²SCAN+rVV10 single point with band energies (6 atoms, 72 k-points, bands at 197 k-points): 9 s on 16 vCPUs (Intel Xeon).", "r²SCAN+rVV10 single point with band energies, 8 runs (6 atoms, 72 k-points): from 6 s (bands at 10 k-points) to 15 s (bands at 6 k-points) on 4 vCPUs (Intel Xeon), summing to 81 s.", "Together these used 30 vCPU-minutes."]}}